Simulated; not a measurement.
{"formula": "Ba2Au3InSb4", "space_group": "P-4m2", "property": "electric field gradients and quadrupole couplings", "method": {"name": "r²SCAN+rVV10", "program": "dft", "known_error": "These runs use's own PAW data, which differ from the ground state's."}, "notes": ["The gradients are for atoms at rest. Vzz is the tensor's principal value of largest size. A coupling is the size of eQVzz/h, for the isotope's tabulated quadrupole moment Q (Stone, IAEA, INDC(NDS)-0833, 2021). A site's number counts its element's sites in the structure's order.", "Spin–orbit coupling is left out, which can move the gradients at and beside Au, In and Sb. In our tests it moved some heavy elements' by next to nothing, and Bi's in Bi₂Se₃ by over half."], "caution": "Some of these results are doubtful; see the notes after them.", "values": {"sites": {"Ba": {"Vzz_1e21_V_per_m2": -1.24, "asymmetry": 0.05, "isotope": "137Ba", "quadrupole_coupling_size_MHz": 7.06, "highest_NQR_line_MHz": 3.53}, "Au1": {"Vzz_1e21_V_per_m2": -2.4, "asymmetry": 0.0, "Vzz_axis": "along c", "isotope": "197Au", "quadrupole_coupling_size_MHz": 31.8, "highest_NQR_line_MHz": 15.9}, "Au2": {"Vzz_1e21_V_per_m2": -4.84, "asymmetry": 0.17, "Vzz_axis": "along c (towards a neighbouring Sb)", "isotope": "197Au", "quadrupole_coupling_size_MHz": 64.0, "highest_NQR_line_MHz": 32.2}, "In": {"Vzz_1e21_V_per_m2": -9.05, "asymmetry": 0.0, "isotope": "115In", "quadrupole_coupling_size_MHz": 169, "highest_NQR_line_MHz": 28.2}, "Sb1": {"Vzz_1e21_V_per_m2": -26.6, "asymmetry": 0.0, "isotope": "121Sb", "quadrupole_coupling_size_MHz": 350, "highest_NQR_line_MHz": 105}, "Sb2": {"Vzz_1e21_V_per_m2": -27.7, "asymmetry": 0.0, "isotope": "121Sb", "quadrupole_coupling_size_MHz": 364, "highest_NQR_line_MHz": 109}, "Sb3": {"Vzz_1e21_V_per_m2": 5.61, "asymmetry": 0.31, "isotope": "121Sb", "quadrupole_coupling_size_MHz": 73.7, "highest_NQR_line_MHz": 21.7}}}, "structure": {"cell": {"a": 5.021, "c": 10.934}, "sites": [["Ba", "2g", 0, 0.5, 0.2529], ["Au", "1a", 0, 0, 0], ["Au", "2g", 0, 0.5, 0.6174], ["In", "1b", 0.5, 0.5, 0], ["Sb", "1c", 0.5, 0.5, 0.5], ["Sb", "1d", 0, 0, 0.5], ["Sb", "2g", 0, 0.5, 0.8663]], "relaxed_in": "r²SCAN+rVV10", "starting_structure": "a calculated one from the Alexandria database"}, "ground_state": {"method": "r²SCAN+rVV10", "program": "dft", "energy_above_hull_meV_per_atom": 64, "magnetic_order": "none"}, "notes_on_the_results": {"notes": ["By Löwdin's projections in the DFT code, Au1's d orbitals hold 9.73 electrons, and dxy + dx²−y² − (dxz + dyz)/2 − dz² is −0.01, with z along the axis of Vzz; Au2's d orbitals hold 9.65 electrons, and dxy + dx²−y² − (dxz + dyz)/2 − dz² is −0.02, with z along the axis of Vzz. These counts move charge from anions to cations, so they compare only between sites with like neighbours, and to about 0.03 electron. A positive imbalance makes Vzz more positive, but uneven p orbitals, which aren't counted, often outweigh it.", "The gradient at Au1 and Au2 is less sure than the known error says. Those of linear gold(I) were 11 to 38% too small, and those of square-planar gold(III) up to 1.9 mm/s off, most of all where the measured one is near zero.", "At Ba, In, Sb1, Sb2 and Sb3, a coarser mesh of k-points may change the gradient by up to a quarter, or by 0.04 × 10²¹ V/m² where it is small."]}, "run_times": {"this_property": ["r²SCAN+rVV10 single point with electric field gradients (10 atoms, 1,440 k-points): 90 s on 4 vCPUs (Intel Xeon).", "r²SCAN+rVV10 single point with electric field gradients on a coarser k-mesh as a check (10 atoms, 648 k-points): 81 s on 4 vCPUs (Intel Xeon).", "r²SCAN+rVV10 single point (10 atoms, 294 k-points): 72 s on 4 vCPUs (Intel Xeon).", "Together these used 16 vCPU-minutes."]}}